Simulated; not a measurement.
{"subject": "A step of wet etching: the B–O bond of B(OH)₂–OSi(OH)₃, attacked in water by F⁻, with 2 further water molecules", "context": "The cluster is a free molecule that stands for one site of borosilicate glass, with no lattice to hold it. The etchant is met in ammonium fluoride and buffered HF. Clusters and etchants are crossed systematically, so this needn't be a workable etch, and one step's rate isn't a film's etch rate.", "cluster_smiles": "O[Si](O)(O)[O:2][B:1](O)O", "etchant_smiles": "[F-:3]", "numbered_atoms": "1 is the centre, 2 leaves it, and 3 or an atom like it attacks. Protons on N, O, S and halogens are free to move, so the names are of the starting forms.", "total_charge": -1, "method": {"search": "A learned potential (OrbMol-v2), with a correction for the solvent that we fitted to DFT, searched at random for the complexes, intermediates and saddles, with protons passing directly or by way of the other molecules. It kept only paths on which the named etchant breaks the named bond, though a water may bind the centre too, and which leave the cluster's other bonds whole. So an attack by another of the molecules, on another bond or on a capping group may be faster. Most of that search ran on a quicker network that we taught to copy the potential, which then refined the lowest. All structures are closed shells, so no path by way of radicals, or of the solid's own electrons and holes, was searched.", "structures_and_vibrations": "B3LYP-D4 in PySCF, in a C-PCM continuum of water with SMD's radii (but at least 2 Å for metals), then converged the lowest candidates, followed each saddle downhill to both its ends by relaxations in short steps, and gave the vibrations, by differences of its forces. Its basis is def2-SVP on H to F, and def2-TZVP on heavier atoms without the main groups' f functions, with diffuse functions on N, chalcogens and halogens. Every structure, vibration and energy here is from DFT or beyond. ", "energies": "Final energies are single points by PySCF, in the def2-TZVPD basis with density fitting, in SMD's continuum of water at 25 °C, with SMD18's radii for Br and I and at least 2 Å for each metal. Elements past Kr have def2's scalar-relativistic core potentials, and there is no other relativity, no spin–orbit coupling and no counterpoise correction. The second continuum is C-PCM, with 1.2 times the van der Waals radii (1.32 Å for H, and at least 2.4 Å for metals) and no surface tensions. The values in a vacuum are on the same structures. There most ions with two or more negative charges don't bind their last electrons, which only the basis holds in. CCSD(T) is a composite estimate of its basis limit in a vacuum, with ωB97M-V's solvation energy added: Hartree–Fock in quadruple zeta, MP2's correlation extrapolated from triple and quadruple zeta (both by PySCF), and Psi4's DLPNO-CCSD(T) less its local MP2 in triple zeta, with its normal cut-offs, but for a tight one on pairs and looser ones on triples. The bases are jun-cc-pV(n+d)Z for H, B to F and Al to Cl, cc-pwCVnZ for the d block, and aug-cc-pwCVnZ less its highest diffuse shell for the heavier p block, with core potentials from Cu on. The d block's outer cores and the heavier p block's d shells are correlated, and other cores are frozen. On 14 small reactions of ours, the local approximation was 0.014 eV (0.6% of their mean size) from canonical CCSD(T) on average, and at most 0.04 eV (3%), and bound every complex a little too weakly.", "charges_and_bond_orders": "Charges, Wiberg's bond orders (both in intrinsic atomic orbitals) and frontier levels are ωB97M-V's in SMD. Atoms are numbered by their lines in that point's own structure, and angles are in degrees.", "free_energies": "A free energy adds to each method's energy the zero-point and thermal terms of a rigid rotor and harmonic oscillator, with Grimme's free-rotor entropy for soft modes, at 1 mol/L. Each state is the lowest arrangement that was found for it, with no symmetry number or entropy of conformers, so values are for one bond. Changes of conformer and of hydrogen bonds, the moves of protons away from an intermediate's centre or within the reactants' and products' complexes, and a metal's uptake of water are all taken to be fast.", "barriers_and_rates": "The barrier is the largest rise in free energy along the path, from the separate reactants, their complex, or any intermediate that is reached before that rise's top. B3LYP-D4, with estimated thermal terms, judges which minima off the path are so reached. But where such a minimum seemed deep enough to raise the barrier, and its way in lay within about 30 kJ/mol of that top, ωB97M-V at 25 °C settles it for all methods. Every method's barrier is along the path that is lowest by ωB97M-V, which needn't be its own lowest. Rates are Eyring's, with no tunnelling or recrossing. The continuum is that of pure water at 25 °C at every temperature, which is a rough stand-in for a hot or concentrated bath, and its own entropy is counted in the energy. Bringing molecules together costs a gas's entropy here, so a barrier from the separate reactants probably grows too fast with temperature, by roughly 15 kJ/mol in 100 K, and these rates give no reliable activation energy."}, "known_errors": "These calculations missed their check against measurements, in every method. On 31 measured rates of molecules in water, ωB97M-V's barriers are 13 kJ/mol (17%) off on average, which is over a hundredfold in rate. It orders 49 of 53 clearly different pairs of molecules' rates rightly, but its differences are about as far off as the measured ones are large. Against 19 etch rates of Si, Ge and their compounds, each taken as one site's barrier, it's 27 kJ/mol (30%) off, and orders only 16 of 21 clear pairs rightly, so it doesn't predict selectivities. Its 22 activation energies are 30 kJ/mol (51%) too low on average. No molecule tested an oxidation, fluoride's attack on Si, or any bond of Si or Ge but Si–O, and nothing tested HfO₂, ZrO₂, a low-k film or any III–V compound but AlN. For four reactions of fluoroborates, ωB97M-V's barriers are 16 kJ/mol (17%) off on average. In our own tests, three new searches in place of the one, with an earlier and less thorough way of following them up, moved 102 barriers by 4 kJ/mol (6%) on average, 13 of them by over 10, and by at most 26. Converging and vibrating the structures again in a triple-zeta basis on every atom moved 21 smaller cases' barriers by 1.2 kJ/mol (1.4%) on average, and by at most 4. The forces leave out the grid's response. Adding it, on a finer grid, moved 34 structures' free energies by 0.3 kJ/mol on average (0.4% of a typical barrier), and by at most 3.", "separate_reactants": {"about": "The zero of every level is the cluster alone at 1 mol/L, and the etchant together with its waters at 1 mol/L, each in the continuum.", "cluster": {"centre": "B2", "centre's_charge": 0.99, "centre's_neighbours": [{"atoms": "B2–O4", "group": "O(Si), which leaves", "length_ang": 1.375, "bond_order": 0.94, "charge": -0.89, "hydrogen_bonds_accepted": 0}, {"atoms": "B2–O1", "group": "OH", "length_ang": 1.367, "bond_order": 1.01, "charge": -0.75, "hydrogen_bonds_accepted": 0, "angle_from_the_leaving_atom": 121}, {"atoms": "B2–O3", "group": "OH", "length_ang": 1.369, "bond_order": 1.0, "charge": -0.75, "hydrogen_bonds_accepted": 0, "angle_from_the_leaving_atom": 119}], "highest_filled_eV": -11.565, "lowest_empty_eV": 0.49}, "etchant_with_its_waters": {"molecules": "F⁻ + 2 H₂O", "highest_filled_eV": -10.877, "imaginary_modes_counted_as_real_per_cm": ["32i"]}}, "mechanism": "associative: the centre takes a new group, and the bond breaks afterwards", "lowest_path_found": [{"point": "the reactants' complex", "molecules": "BSiH₅O₆ + F⁻ + 2 H₂O", "free_energy_at_25_C_kJ_per_mol": {"ωB97M-V": -8.1, "PBE0-D3(BJ)": -14.7, "r²SCAN-D4": -18.9, "LC-ωPBE-D3(BJ)": -5.1, "CCSD(T)": -6.1, "ωB97M-V in C-PCM": -13.6}, "energy_without_thermal_terms_by_ωB97M-V_kJ_per_mol": -74.3, "centre": "B6", "centre's_charge": 0.96, "centre's_neighbours": [{"atoms": "B6–O5", "group": "O(Si), which leaves", "length_ang": 1.373, "bond_order": 0.95, "charge": -0.89, "hydrogen_bonds_accepted": 0}, {"atoms": "B6–O7", "group": "OH", "length_ang": 1.359, "bond_order": 1.05, "charge": -0.78, "hydrogen_bonds_accepted": 0, "angle_from_the_leaving_atom": 125}, {"atoms": "B6–O8", "group": "OH", "length_ang": 1.38, "bond_order": 0.98, "charge": -0.75, "hydrogen_bonds_accepted": 0, "angle_from_the_leaving_atom": 119}]}, {"point": "saddle 1", "what": "Between the two ends of its descents, B6–F9 forms.", "unstable_mode_per_cm": "225i", "that_mode_mostly_changes": ["B6–F9"], "free_energy_at_25_C_kJ_per_mol": {"ωB97M-V": 17.2, "PBE0-D3(BJ)": 19.2, "r²SCAN-D4": 9.2, "LC-ωPBE-D3(BJ)": 24.7, "CCSD(T)": 22.6, "ωB97M-V in C-PCM": 15.7}, "energy_without_thermal_terms_by_ωB97M-V_kJ_per_mol": -51.6, "centre": "B6", "centre's_charge": 0.93, "centre's_neighbours": [{"atoms": "B6–O5", "group": "O(Si), which leaves", "length_ang": 1.398, "bond_order": 0.89, "charge": -0.9, "hydrogen_bonds_accepted": 0}, {"atoms": "B6–O7", "group": "OH", "length_ang": 1.39, "bond_order": 0.94, "charge": -0.77, "hydrogen_bonds_accepted": 0, "angle_from_the_leaving_atom": 118}, {"atoms": "B6–O8", "group": "OH", "length_ang": 1.392, "bond_order": 0.94, "charge": -0.77, "hydrogen_bonds_accepted": 0, "angle_from_the_leaving_atom": 121}, {"atoms": "B6–F9", "group": "F", "length_ang": 2.039, "bond_order": 0.23, "charge": -0.63, "hydrogen_bonds_accepted": 2, "angle_from_the_leaving_atom": 97}]}, {"point": "intermediate 1", "what": "an adduct", "molecules": "BSiH₅O₆F⁻ + 2 H₂O", "free_energy_at_25_C_kJ_per_mol": {"ωB97M-V": -14.0, "PBE0-D3(BJ)": -13.1, "r²SCAN-D4": -18.3, "LC-ωPBE-D3(BJ)": -8.5, "CCSD(T)": -14.0, "ωB97M-V in C-PCM": -19.7}, "energy_without_thermal_terms_by_ωB97M-V_kJ_per_mol": -83.5, "centre": "B6", "centre's_charge": 0.94, "centre's_neighbours": [{"atoms": "B6–O5", "group": "O(Si), which leaves", "length_ang": 1.458, "bond_order": 0.77, "charge": -0.93, "hydrogen_bonds_accepted": 0}, {"atoms": "B6–O7", "group": "OH", "length_ang": 1.472, "bond_order": 0.77, "charge": -0.78, "hydrogen_bonds_accepted": 1, "angle_from_the_leaving_atom": 113}, {"atoms": "B6–O8", "group": "OH", "length_ang": 1.463, "bond_order": 0.78, "charge": -0.78, "hydrogen_bonds_accepted": 1, "angle_from_the_leaving_atom": 110}, {"atoms": "B6–F9", "group": "F", "length_ang": 1.452, "bond_order": 0.68, "charge": -0.55, "hydrogen_bonds_accepted": 0, "angle_from_the_leaving_atom": 107}]}, {"point": "saddle 2", "what": "Between the two ends of its descents, B6–O5 breaks.", "unstable_mode_per_cm": "115i", "that_mode_mostly_changes": ["O5–B6"], "free_energy_at_25_C_kJ_per_mol": {"ωB97M-V": 57.0, "PBE0-D3(BJ)": 59.8, "r²SCAN-D4": 49.2, "LC-ωPBE-D3(BJ)": 69.1, "CCSD(T)": 59.8, "ωB97M-V in C-PCM": 57.8}, "energy_without_thermal_terms_by_ωB97M-V_kJ_per_mol": -8.3, "centre": "B6", "centre's_charge": 1.0, "centre's_neighbours": [{"atoms": "B6–O5", "group": "O(Si), which leaves", "length_ang": 2.407, "bond_order": 0.14, "charge": -1.09, "hydrogen_bonds_accepted": 1}, {"atoms": "B6–O7", "group": "OH", "length_ang": 1.357, "bond_order": 1.02, "charge": -0.77, "hydrogen_bonds_accepted": 0, "angle_from_the_leaving_atom": 97}, {"atoms": "B6–O8", "group": "OH", "length_ang": 1.378, "bond_order": 0.96, "charge": -0.74, "hydrogen_bonds_accepted": 1, "angle_from_the_leaving_atom": 97}, {"atoms": "B6–F9", "group": "F", "length_ang": 1.365, "bond_order": 0.81, "charge": -0.46, "hydrogen_bonds_accepted": 0, "angle_from_the_leaving_atom": 90}]}, {"point": "the products' complex", "molecules": "SiH₄O₄ + BH₃O₃F⁻ + H₂O", "free_energy_at_25_C_kJ_per_mol": {"ωB97M-V": -8.8, "PBE0-D3(BJ)": -10.2, "r²SCAN-D4": -15.1, "LC-ωPBE-D3(BJ)": -4.7, "CCSD(T)": -8.6, "ωB97M-V in C-PCM": -14.4}, "energy_without_thermal_terms_by_ωB97M-V_kJ_per_mol": -79.8, "centre": "B6", "centre's_charge": 0.96, "centre's_neighbours": [{"atoms": "B6–O5", "group": "OH(Si), which leaves", "length_ang": 5.558, "bond_order": 0, "charge": -0.92, "hydrogen_bonds_accepted": 0}, {"atoms": "B6–O7", "group": "OH", "length_ang": 1.475, "bond_order": 0.76, "charge": -0.79, "hydrogen_bonds_accepted": 1}, {"atoms": "B6–O8", "group": "OH", "length_ang": 1.453, "bond_order": 0.79, "charge": -0.77, "hydrogen_bonds_accepted": 1}, {"atoms": "B6–F9", "group": "F", "length_ang": 1.451, "bond_order": 0.69, "charge": -0.54, "hydrogen_bonds_accepted": 0}, {"atoms": "B6–O10", "group": "OH", "length_ang": 1.469, "bond_order": 0.77, "charge": -0.78, "hydrogen_bonds_accepted": 1}]}], "barrier": {"at_25_C_kJ_per_mol": {"ωB97M-V": 71.1, "PBE0-D3(BJ)": 74.5, "r²SCAN-D4": 68.1, "LC-ωPBE-D3(BJ)": 77.7, "CCSD(T)": 73.8, "ωB97M-V in C-PCM": 77.5}, "range_over_the_methods_kJ_per_mol": 9.6, "that_range_as_percent_of_ωB97M-V's_barrier": 14, "by_ωB97M-V_it_runs": "from intermediate 1 to saddle 2", "its_parts_by_ωB97M-V_kJ_per_mol": {"energy_in_a_vacuum": 82.0, "the_continuum": -6.7, "zero_point_energy": -3.4, "thermal_enthalpy": 0.2, "minus_T_times_entropy": -1.0}, "the_same_rise_by_the_structures'_B3LYP-D4_kJ_per_mol": 70.7}, "rates": [{"celsius": 25, "barrier_by_ωB97M-V_kJ_per_mol": 71.1, "log10_of_the_rate_per_second_with_1_mol_per_L_of_etchant": {"ωB97M-V": 0.3, "PBE0-D3(BJ)": -0.3, "r²SCAN-D4": 0.9, "LC-ωPBE-D3(BJ)": -0.8, "CCSD(T)": -0.1, "ωB97M-V in C-PCM": -0.8}, "log10_of_the_dilute_rate_constant_from_the_separate_reactants_by_ωB97M-V_L_per_mol_s": 2.8}, {"celsius": 80, "barrier_by_ωB97M-V_kJ_per_mol": 71.0, "log10_of_the_rate_per_second_with_1_mol_per_L_of_etchant": {"ωB97M-V": 2.4, "PBE0-D3(BJ)": 1.8, "r²SCAN-D4": 2.8, "LC-ωPBE-D3(BJ)": 1.1, "CCSD(T)": 2.0, "ωB97M-V in C-PCM": 1.4}}], "net_reaction": {"about": "That bond's reaction with the neutral reagent, between separate molecules in the continuum with no explicit water, each at 1 mol/L but for water, which is pure. Against eight measured equilibria, ωB97M-V's net reactions are 28 kJ/mol (109%) too favourable for the four in which HF replaces a borate's OH, and 6 (47%) off on average for the rest. Against the NBS tables (Wagman et al., J. Phys. Chem. Ref. Data 11, Suppl. 2, 1982), ωB97M-V in SMD hydrates a lone HF 14 kJ/mol (43%) too weakly, and a water 4 kJ/mol (16%) too strongly, which by itself makes the side with HF too high.", "smiles": "F + OB(O)O[Si](O)(O)O >> OB(O)F + O[Si](O)(O)O", "free_energy_at_25_C_kJ_per_mol": {"ωB97M-V": -24.8, "PBE0-D3(BJ)": -24.6, "r²SCAN-D4": -27.4, "LC-ωPBE-D3(BJ)": -23.5, "CCSD(T)": -23.3, "ωB97M-V in C-PCM": -20.8}, "energy_without_thermal_terms_by_ωB97M-V_kJ_per_mol": -15.8}, "other_saddles_or_held_points": {"about": "These are the structures' own B3LYP-D4 energies, with no thermal terms, above the reactants' complex. None is on the paths above.", "list": [{"between": ["the reactants' complex", "an adduct"], "is_a_saddle": true, "energy_kJ_per_mol": 32.7, "changing_bonds_ang": ["B–O 1.97"]}, {"between": ["intermediate 1", "an adduct"], "is_a_saddle": true, "energy_kJ_per_mol": 79.6, "changing_bonds_ang": ["O–H 1.52", "O–H 1.27", "O–H 1.03", "O–H 1.50", "O–H 1.04", "O–H 1.15"]}, {"between": ["the products' complex", "an adduct"], "is_a_saddle": true, "energy_kJ_per_mol": 81.9, "changing_bonds_ang": ["O–B 1.84"]}, {"between": ["an adduct", "a side reaction's product"], "is_a_saddle": true, "energy_kJ_per_mol": 114.0, "changing_bonds_ang": ["O–B 2.50", "F–H 1.00", "O–H 1.46"]}]}, "starts_in_the_search": 9014, "series": ["B–OSi(OH)₃, with OH or F on the centre, in which what changes is the number of F groups on the centre", "B(OH)₂ bound to a bridge, in which what changes is the group that leaves", "B(OH)₂–OSi(OH)₃ with each etchant"], "structures_ang": {"the separate cluster": ["O 2.422 1.452 0.560", "B 1.533 0.458 0.258", "O 1.956 -0.838 0.142", "O 0.203 0.745 0.060", "Si -1.135 -0.137 -0.262", "O -1.400 -1.011 1.094", "O -0.992 -1.056 -1.603", "O -2.360 0.864 -0.652", "H 2.009 2.328 0.617", "H 2.907 -0.954 0.293", "H -2.158 -1.614 1.121", "H -0.351 -1.783 -1.606", "H -2.633 1.546 -0.021"], "the reactants' complex": ["O 2.952 1.500 -0.715", "Si 1.513 0.733 -0.566", "O 1.775 -0.735 -1.207", "O 0.378 1.621 -1.327", "O 1.099 0.624 1.013", "B 0.405 -0.038 1.996", "O -0.159 -1.267 1.858", "O 0.261 0.565 3.228", "F 0.049 -2.402 -0.424", "O -2.242 -1.545 -1.273", "O -2.128 1.075 -0.582", "H 2.979 2.456 -0.565", "H 1.114 -1.455 -0.952", "H -0.570 1.463 -1.056", "H -0.058 -1.710 0.965", "H 0.681 1.437 3.264", "H -1.356 -1.912 -0.994", "H -2.265 -1.634 -2.237", "H -2.210 0.110 -0.810", "H -2.217 1.115 0.383"], "saddle 1": ["O 1.445 1.740 -0.167", "Si 0.742 0.967 1.082", "O 1.463 -0.446 1.478", "O 0.918 1.987 2.353", "O -0.839 0.728 0.751", "B -1.672 -0.357 0.463", "O -2.942 -0.096 -0.039", "O -1.574 -1.554 1.168", "F -0.748 -0.942 -1.258", "O 0.309 1.042 -2.491", "O 1.337 -2.242 -0.507", "H 1.059 1.565 -1.070", "H 1.511 -1.149 0.773", "H 0.699 1.659 3.237", "H -2.998 0.784 -0.436", "H -0.707 -1.671 1.581", "H -0.387 1.651 -2.779", "H -0.170 0.263 -2.076", "H 2.030 -2.133 -1.175", "H 0.524 -1.796 -0.888"], "intermediate 1": ["O -0.788 -0.320 -1.951", "Si -0.591 1.066 -1.105", "O -2.030 1.520 -0.462", "O -0.195 2.219 -2.216", "O 0.569 0.957 0.011", "B 1.028 -0.029 0.982", "O 2.130 -0.859 0.469", "O -0.078 -0.905 1.369", "F 1.511 0.707 2.137", "O 1.318 -2.011 -1.823", "O -2.427 0.255 1.914", "H -0.036 -0.969 -1.953", "H -2.264 1.114 0.412", "H -0.108 3.131 -1.901", "H 2.904 -0.316 0.263", "H 0.222 -1.624 1.942", "H 1.045 -2.921 -1.633", "H 1.671 -1.657 -0.960", "H -1.549 -0.207 1.832", "H -2.333 0.849 2.674"], "saddle 2": ["O -2.119 0.543 -0.494", "Si -1.427 0.478 1.019", "O -1.130 2.027 1.557", "O -2.740 -0.052 1.885", "O -0.113 -0.404 1.081", "B 1.635 0.888 0.049", "O 1.005 1.129 -1.128", "O 1.681 1.900 0.982", "F 2.500 -0.161 0.177", "O 0.680 -1.058 -2.643", "O 0.070 -2.479 -0.442", "H -1.479 0.696 -1.205", "H -0.183 2.254 1.490", "H -2.631 -0.099 2.846", "H 0.956 0.338 -1.730", "H 2.193 1.669 1.772", "H 1.490 -1.420 -3.033", "H 0.453 -1.671 -1.890", "H -0.039 -1.678 0.184", "H -0.802 -2.900 -0.476"], "the products' complex": ["O -0.366 1.579 1.261", "Si -1.381 0.314 1.469", "O -2.604 0.311 0.383", "O -0.552 -1.094 1.454", "O -2.172 0.481 2.899", "B 1.808 -0.059 -0.943", "O 1.910 1.063 0.008", "O 0.799 0.254 -1.941", "F 3.111 -0.243 -1.554", "O 1.411 -1.329 -0.320", "O -1.756 -0.589 -2.008", "H 0.507 1.408 0.800", "H -2.362 -0.026 -0.522", "H 0.190 -1.201 0.790", "H 2.623 0.923 0.647", "H 0.856 1.177 -2.225", "H 2.159 -1.739 0.137", "H -1.636 0.646 3.689", "H -0.798 -0.319 -1.994", "H -1.746 -1.557 -2.029"]}, "run_times": ["search by a learned potential (OrbMol-v2) plus a model of solvation, 2 runs (13 to 20 atoms): 172 to 1,741 s each on 16 vCPUs (AMD EPYC, Intel Xeon).", "convergence of saddles, with the descents to their ends, by B3LYP-D4 in C-PCM water, in PySCF, 10 runs (20 atoms): 93 to 613 s each on 8 vCPUs (AMD EPYC, Intel Xeon).", "relaxation of the lowest candidates by B3LYP-D4 in C-PCM water, in PySCF, 3 runs (20 atoms): 241 to 310 s each on 8 vCPUs (AMD EPYC).", "vibrations by B3LYP-D4 in C-PCM water, in PySCF, 6 runs (13 to 20 atoms): 165 to 406 s each on 16 vCPUs (AMD EPYC, Intel Xeon).", "def2-TZVPD single points in PySCF, in four functionals in SMD water, and in ωB97M-V also in C-PCM and a vacuum, 12 runs (2 to 20 atoms): 11 to 773 s each on 4 vCPUs (AMD EPYC, Intel Xeon).", "relaxation of the lowest candidates by B3LYP-D4 in C-PCM water, in PySCF, 5 runs (2 to 13 atoms): 12 to 233 s each on 4 vCPUs (AMD EPYC, Intel Xeon).", "search by a learned potential (OrbMol-v2) plus a model of solvation, 4 runs (2 to 9 atoms): 11 to 398 s each on 4 vCPUs (AMD EPYC).", "vibrations by B3LYP-D4 in C-PCM water, in PySCF, 4 runs (2 to 9 atoms): 7 to 62 s each on 4 vCPUs (AMD EPYC)."]}